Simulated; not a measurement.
{"defect": "a vacancy of Si", "passivant": "2 H", "place": "2.2 Å into the Si₀.₅Ge₀.₅ from interface 1, strained Si₀.₅Ge₀.₅(001) under SiO₂", "stack": "SiO₂ on strained Si₀.₅Ge₀.₅(001)", "series": ["H at one Si vacancy (at Si96, a vacancy of Si) in a stack of SiO₂ on strained Si₀.₅Ge₀.₅(001), by the number of passivating atoms"], "model": "The clean cell has 208 atoms and is 10.9 × 10.9 Å in the plane. It repeats 18 Å of Si₀.₅Ge₀.₅ and 12 Å of amorphous SiO₂, with no vacuum. In the plane the Si₀.₅Ge₀.₅ has r²SCAN's lattice constant of Si (a = 5.444 Å). The alloy is ordered, but its atoms that bond to the film's anions are all Si, and so are those that bear H. Its band edges are those of a 16-atom cell, which in r²SCAN lay within 0.06 eV (about 10% of the gap) of the mean of six random 64-atom ones. The film is one small, fully bonded network of about 2.2 g/cm³, which stands in for the glass. The channel's atoms with one, two and three bonds to O number 2, 5 and 2 at interface 1, and 2, 5 and 0 at interface 2. The cell has the bonds of a model of SiO₂ on Si(001). That is one of 48 networks that were annealed by switching bonds under a model of springs, with six H atoms on chosen sorts of site. The learned potential PET-MAD relaxed the lowest, and r²SCAN chose among eight for a low energy, a clean gap, a small field in the channel and a usual density. The cell was aged until 47 anneals and pushes with PET-MAD proposed nothing that r²SCAN put 0.01 eV lower. r²SCAN then relaxed its atoms and its period. A real interface has many local structures, and this is only one. The disorder of so small a cell leaves a built-in field of about 0.5 V/nm in the film, in HSE06, which shifts its levels with depth.", "method": "Plane-wave PAW DFT in our DFT code, with waves that fade out about a cutoff of 510 eV and end at 561, the one k-point (¼, ¼, ¼) and 0.01 eV of Gaussian smearing. The meta-GGA r²SCAN and the screened hybrid HSE06 each relaxed all the atoms, at a fixed lattice. The learned potential PET-MAD, which knows no charge, relaxed 72 starts of the bare defect and 54 with the passivant, and proposed their forms. Rough neutral single points, and then the relaxed states' orbitals, suggested which charges could be stable with the Fermi level between about -0.3 and 1.1 eV on HSE06's scale below. No charge past ±4 was tried, nor past ±2 in a cell that differs from the clean one only by an O atom or an added H. r²SCAN relaxed the likeliest forms, and any that were built by rule, with the charge +2, +1, 0, −1, −2, −3 or −4 when bare and +2, +1, 0, −1 or −2 with the passivant. In each charge that the bare defect or the passivated one held, it also relaxed any new form among the lowest two that another learned potential found from those forms and 32 or more distortions. For the bare and the passivated defect that search had two rounds, whose starts and forms are counted together, repeats included. The second had more and other distortions, and handed up to twice as many forms to r²SCAN. HSE06 relaxed the lowest of them, and further starts. Each charge's lowest state was then solved again with a free spin and a search for lower electronic states. A charge counts only if it stays at the defect, and its periodic images are removed by this study's own solution of Komsa and Pasquarello's model for layered dielectrics. The single points are only of the charges that HSE06 holds. So small a cell can't show a shallow level. A layer's band edges are calculated apart, in the same functional on a k-mesh, and lined up by the potential at its inner atoms. They are the bulk material's, and lack a thin layer's confinement, though a monolayer's are those of the lone sheet. A crystal's have r²SCAN's shift from spin–orbit coupling, which nothing else has, and a glass's lie in the tails of its bands. No energy has vibrations or temperature.", "known_errors": "Against 10 measured activation energies of H₂'s reaction with dangling bonds and of the H's loss, with zero-point terms, HSE06 was 0.35 eV off on average (16% of their size). That missed our marks, but beat predicting no change between like cases. The others' mean misses were: HISS 0.36 eV (17%), r²SCAN 0.39 eV (18%). At the Si and Ge of a channel, its barriers counted from H₂ in the gas were on average 0.33 eV too low (21%), and its energies to free an H atom 0.48 eV too high (18%). Some of the measured barriers count from H₂ dissolved in the oxide, which could move that first error by 0.1 eV (6%) either way. Those are all in Si, SiGe, SiC or SiO₂, and no other material's, passivant's or step's energy was checked. r²SCAN's anharmonic X–H stretches were on average 2.6% from 12 measured ones, some of them on free surfaces. That failed our check, as it did no better between like cases than predicting no change. Against 10 measured levels of dangling bonds at Si and SiC under SiO₂, HSE06 was 0.58 eV off on average (28% of the gap). That failed our check, as it did no better between like cases than predicting no change. On Si its +1/0 levels were on average 0.31 eV too low (28%), and its 0/−1 levels 0.13 eV too high (12%). On SiC those of a C adatom over a second-layer C, which may not be the measured centre, were 2.01 eV too high (62%). Against 46 measured levels of main-group defects in bulk crystals, placed in the middle of such stacks' channels, HSE06 gave a value for 43, and was 0.13 eV off on average (7% of the gap). That missed our marks, but beat predicting no change between like cases. Against 24 measured levels of transition metals placed likewise, HSE06 was 0.18 eV off on average (13% of the gap). That passed our check. Against 9 measured levels in insulators, which are less surely assigned, HSE06 gave a value for 7, and was 0.54 eV off on average (8% of the insulator's calculated gap), mostly too low. That missed our marks, but beat predicting no change between like cases. Against 36 measured valence offsets at insulators, HSE06 was 0.73 eV off on average (36% of their size), mostly too low. That missed our marks, but beat predicting no change between like cases. HSE06's isotropic hyperfine couplings were a median of 22% from 9 measured ones. That missed our marks, but beat predicting no change between like cases. This stack's HSE06 barrier for electrons from Si₀.₅Ge₀.₅ into amorphous SiO₂, as a mean over its interfaces, is 0.70 eV (23%) under one laboratory's measurement. A 4×4 k-mesh moved r²SCAN's formation energies of seven defects by up to 0.03 eV (about 1%) in a stack on Si that is 12 Å wide, and a Si vacancy's by 0.18 eV (about 5%) in one of 11 Å. The search for forms had one round unless the method says two, and it can miss a lower one, above all in a glass. After one round, a harder search put some charge over 0.1 eV lower in r²SCAN in 18 of 70 random defects, by 0.55 eV on average (19% of those formation energies) and up to 1.3. After two, a third round did so in 8 of 50 others, by 0.47 eV on average (23% of those formation energies) and up to 1.0. A state with fewer than two unpaired electrons had our DFT code's light search for lower electronic states, and its standard one lowered none of 180 such states. In 139 defects, VASP's r²SCAN levels on the same structures differed by 0.02 eV on average (0.8% of the first layer's HSE06 gap). In 73 cases drawn at random, a wider search from another seed found a passivated form over 0.1 eV lower in r²SCAN for 21, by up to 3.44 eV (74% of its binding energy). In 69 cases, VASP's r²SCAN binding energy on the same structures differed by 0.03 eV on average (0.5%).", "notes": ["The lone interstitial: In HSE06's charge +1 it brings the new bonds Si55–H209 and Ge61–H209. In HSE06's charge −1 it brings the new bond Si55–H209.", "With the passivant: At a level outside the gap of Si₀.₅Ge₀.₅, one of the two charges would in time give its carrier to those bands. It stays at the defect here, since this thin cell's gap is wider or its own atoms hold it.", "Bare: In a separate study of the same states, a cell of twice the area moved HSE06's level 0/−1 by -0.14 eV (19% of the gap) and −1/−2 by -0.12 eV (16% of the gap). So the levels aren't converged to better than that."], "conventions": "Edges, levels and orbitals count from each functional's own valence edge of Si₀.₅Ge₀.₅, where that layer comes nearest to the bare defect, though a lone interstitial inside that layer counts from the edge at its own place. A built-in field makes that edge vary with depth, which moves any energy that changes the charge. A binding energy is what it takes to remove the passivant, and a reaction energy is negative where passivation gives energy off. An energy at an edge or at mid-gap has the Fermi level there in Si₀.₅Ge₀.₅, and each defect in its lowest held charge. Atoms keep their numbers in the clean stack, added ones follow those, and z runs across the layers. Each near atom is at its periodic image nearest the defect, so a bond may cross the cell's edge. An IAO charge is an atom's charge in our DFT code's intrinsic atomic orbitals.", "band_edges_eV": {"HSE06": {"Si₀.₅Ge₀.₅": {"valence": 0.0, "conduction": 0.74}, "amorphous SiO₂": {"valence": -3.99, "conduction": 3.49}}, "HISS": {"Si₀.₅Ge₀.₅": {"valence": 0.0, "conduction": 0.98}, "amorphous SiO₂": {"valence": -4.53, "conduction": 4.02}}, "TASK": {"Si₀.₅Ge₀.₅": {"valence": 0.0, "conduction": 0.72}, "amorphous SiO₂": {"valence": -3.8, "conduction": 4.7}}, "r²SCAN": {"Si₀.₅Ge₀.₅": {"valence": 0.0, "conduction": 0.42}, "amorphous SiO₂": {"valence": -3.37, "conduction": 2.99}}, "G₀W₀ from HSE06, in the bulk crystal, on HSE06's scale, with no like correction to the defect's levels": {"known_error": "G₀W₀'s edges aren't shown to be better than the hybrids'. It has no vertex terms or vibrations, its gap of Si is 1.41 eV, or 26% over the 1.12 measured at room temperature, and a start from r²SCAN made seven crystals' gaps 6 to 15% narrower.", "Si₀.₅Ge₀.₅": {"valence": -0.55, "conduction": 0.43}}}, "binding_energy_eV": {"against 2 free H atoms": {"with both in charge 0": {"HSE06": 5.61, "HISS": 6.01, "r²SCAN": 5.65}, "with both in charge −1": {"HSE06": 4.62, "HISS": 4.92, "r²SCAN": 4.8}, "with both in charge −2": {"HSE06": 4.46, "HISS": 4.67, "r²SCAN": 4.68}, "at the valence edge": {"HSE06": 5.61, "HISS": 6.01, "r²SCAN": 5.65}, "at mid-gap": {"HSE06": 5.55, "HISS": 5.98, "r²SCAN": 5.58}, "at the conduction edge": {"HSE06": 5.13, "HISS": 5.45, "r²SCAN": 5.37}}, "against 2 separate atoms of interstitial H, as found at one place 8.4 Å into the Si₀.₅Ge₀.₅": {"at the valence edge, where HSE06 gives that the charge +1": {"HSE06": 3.74, "r²SCAN": 3.95}, "at mid-gap, where HSE06 gives that the charge −1": {"HSE06": 3.88, "r²SCAN": 3.63}, "at the conduction edge, where HSE06 gives that the charge −1": {"HSE06": 2.72, "r²SCAN": 3.0}}}, "reaction_energy_at_mid-gap_eV": {"exchanging atoms with H₂ molecules": {"HISS": -1.45}}, "effect on the gap of Si₀.₅Ge₀.₅": {"bare, it has a deep level in the gap; with the passivant, it is neutral across the gap": ["HSE06", "HISS", "TASK", "r²SCAN"]}, "lowest_held_charges_as_the_Fermi_level_rises_through_that_gap": {"bare": {"HSE06": ["0", "−1", "−2"], "HISS": ["0", "−1", "−2"], "TASK": ["0", "−1", "−2"], "r²SCAN": ["0", "−1"]}, "passivated": {"HSE06": ["0"], "HISS": ["0"], "TASK": ["0"], "r²SCAN": ["0"]}}, "charge_transition_levels_eV": {"passivated": {"0/−1, which are never the lowest together in HSE06": {"HSE06": 1.29, "HISS": 1.55, "TASK": 1.12, "r²SCAN": 0.98}, "0/−2": {"HSE06": 1.07, "HISS": 1.37, "r²SCAN": 0.8}, "−1/−2, which are never the lowest together in HSE06": {"HSE06": 0.85, "HISS": 1.2, "TASK": 0.78, "r²SCAN": 0.62}}}, "agreement_of_the_functionals": {"spread_of_the_binding_energy_at_mid-gap": "0.43 eV, or 8% of HSE06's binding energy", "all_give_the_reaction_with_the_elements_one_sign": true}, "bare_at_mid-gap_in_HSE06": [{"charge": "−1", "net_spin_moment_mu_B": 1, "atoms": [{"atom": "Si104", "bonds_angstrom": {"O196": 1.66, "O144": 1.669, "Si89": 2.468, "Ge103": 2.567}, "bond_angles_degrees": [93.2, 94.2, 101.4, 105.6, 107.4, 149.7], "iao_charge": 0.99}, {"atom": "Si87", "bonds_angstrom": {"Si78": 2.337, "Ge79": 2.372, "Ge93": 2.453}, "bond_angles_degrees": [99.5, 104.9, 110.2], "iao_charge": -0.1, "iao_charge_in_the_clean_stack": 0.04}, {"atom": "Ge103", "bonds_angstrom": {"Si105": 2.399, "Si125": 2.475, "Si104": 2.567, "Ge95": 2.61}, "bond_angles_degrees": [100.3, 102.6, 104.0, 106.2, 107.3, 132.0], "iao_charge": -0.27, "iao_charge_in_the_clean_stack": -0.24}, {"atom": "Ge88", "bonds_angstrom": {"Si80": 2.402, "Ge75": 2.452, "Ge91": 2.536}, "bond_angles_degrees": [97.4, 100.0, 101.0], "iao_charge": -0.17, "iao_charge_in_the_clean_stack": -0.03}], "distances_across_the_defect_angstrom": {"Si104–Ge103": 2.57, "Si104–Si87": 3.27, "Si87–Ge88": 3.39, "Si104–Ge88": 3.51, "Si87–Ge103": 3.69, "Ge103–Ge88": 3.76}, "new_bonds_angstrom": {"Ge103–Si104": 2.57}, "largest_move_of_a_host_atom_angstrom": {"beyond": 0.52}, "hirshfeld_spins": {"Si87": 0.25, "Ge91": 0.08, "Ge93": 0.07}, "hyperfine_couplings_MHz": [{"atom": "Si87", "isotope": "Si-29", "isotropic": -305.0, "principal_values": [-367.9, -275.4, -271.6]}, {"atom": "Ge88", "isotope": "Ge-73", "isotropic": -170.1, "principal_values": [-183.3, -164.7, -162.5]}, {"atom": "Ge91", "isotope": "Ge-73", "isotropic": -32.1, "principal_values": [-42.5, -27.1, -26.8]}, {"atom": "Si81", "isotope": "Si-29", "isotropic": -2.8, "principal_values": [-17.6, 4.4, 4.7]}], "localised_orbitals": [{"eV": -0.49, "spin": "down", "filling": 1.0, "share_on_the_near_atoms": 0.5, "largest_shares": {"Ge88": 0.15, "Si87": 0.1, "Ge75": 0.04, "Si80": 0.04}}, {"eV": 0.2, "spin": "up", "filling": 1.0, "share_on_the_near_atoms": 0.59, "largest_shares": {"Si87": 0.17, "Ge88": 0.15, "Ge91": 0.08, "Ge93": 0.06}}, {"eV": 0.89, "spin": "down", "filling": 0.0, "share_on_the_near_atoms": 0.63, "largest_shares": {"Si87": 0.2, "Ge91": 0.07, "Ge93": 0.06}}], "included_correction_for_periodic_images_eV": 0.02}], "passivated_in_HSE06": [{"charge": "0", "net_spin_moment_mu_B": 0, "atoms": [{"atom": "H209", "bonds_angstrom": {"Si87": 1.484}, "iao_charge": -0.1}, {"atom": "H210", "bonds_angstrom": {"Ge88": 1.53}, "iao_charge": -0.07}, {"atom": "Si104", "bonds_angstrom": {"O196": 1.644, "O144": 1.658, "Si89": 2.491, "Ge103": 2.577}, "bond_angles_degrees": [93.5, 94.6, 102.0, 107.4, 108.3, 147.7]}, {"atom": "Si87", "bonds_angstrom": {"H209": 1.484, "Si78": 2.329, "Ge79": 2.357, "Ge93": 2.394}, "bond_angles_degrees": [103.8, 105.7, 105.8, 107.6, 114.0, 118.7], "iao_charge": 0.13, "iao_charge_in_the_clean_stack": 0.04}, {"atom": "Ge103", "bonds_angstrom": {"Si105": 2.396, "Si125": 2.472, "Si104": 2.577, "Ge95": 2.623}, "bond_angles_degrees": [101.4, 102.7, 103.8, 106.2, 106.4, 132.3], "iao_charge": -0.28, "iao_charge_in_the_clean_stack": -0.24}, {"atom": "Ge88", "bonds_angstrom": {"H210": 1.53, "Si80": 2.364, "Ge91": 2.41, "Ge75": 2.418}, "bond_angles_degrees": [105.3, 106.6, 107.4, 110.0, 113.6, 113.8], "iao_charge": 0.06, "iao_charge_in_the_clean_stack": -0.03}], "distances_across_the_defect_angstrom": {"Si104–Ge103": 2.58, "Si104–Si87": 3.63, "Si87–Ge103": 4.0, "Si104–Ge88": 4.0, "Ge103–Ge88": 4.2, "Si87–Ge88": 4.22}, "new_bonds_angstrom": {"Si87–H209": 1.48, "Ge88–H210": 1.53, "Ge103–Si104": 2.58}, "largest_move_of_a_host_atom_angstrom": {"within 5 Å": 0.98, "beyond": 0.55}, "included_correction_for_periodic_images_eV": 0.0, "near_atoms_angstrom": {"H209": [-0.53, 0.64, -0.39], "H210": [0.56, -0.73, -0.06], "Si104": [0.62, 1.16, 1.83], "Ge88": [1.45, -1.53], "Si87": [-1.47, 1.52, -1.12], "Ge103": [-1.14, -0.69, 2.19], "Si89": [2.25, 2.24, 0.29], "Ge95": [-2.38, -2.3, 0.53], "O144": [-0.08, 2.6, 2.26], "O196": [1.59, 0.67, 3.06], "Ge75": [2.67, -0.04, -2.47], "Si80": [0.02, -2.81, -2.41], "Ge79": [-2.75, 0.09, -2.49], "Si78": [-0.09, 2.71, -2.57], "Ge93": [-2.75, 2.72, 0.5], "Ge91": [2.86, -2.88, 0.4], "Ge71": [-1.3, -1.35, -3.79], "Si72": [1.28, 1.32, -3.86], "Ge86": [1.27, 3.92, -1.12], "Si85": [-1.3, -3.99, -0.88], "Si101": [-1.06, 3.84, 1.78], "Si105": [-2.95, 0.44, 3.28], "Si125": [-0.27, -2.11, 4.02]}}, {"charge": "−1", "net_spin_moment_mu_B": 1, "atoms": [{"atom": "H209", "bonds_angstrom": {"Si87": 1.483}, "iao_charge": -0.08}, {"atom": "H210", "bonds_angstrom": {"Si104": 1.484}, "iao_charge": -0.15}, {"atom": "Si104", "bonds_angstrom": {"H210": 1.484, "O196": 1.639, "O144": 1.65, "Si89": 2.376}, "bond_angles_degrees": [103.3, 104.5, 106.1, 109.3, 114.4, 118.8], "iao_charge": 1.1}, {"atom": "Si87", "bonds_angstrom": {"H209": 1.483, "Si78": 2.327, "Ge79": 2.349, "Ge93": 2.392}, "bond_angles_degrees": [101.3, 104.0, 106.5, 111.0, 115.2, 117.1], "iao_charge": 0.12, "iao_charge_in_the_clean_stack": 0.04}, {"atom": "Ge103", "bonds_angstrom": {"Si105": 2.373, "Si125": 2.419, "Ge95": 2.497}, "bond_angles_degrees": [104.9, 110.6, 117.6], "iao_charge": -0.23, "iao_charge_in_the_clean_stack": -0.24}, {"atom": "Ge88", "bonds_angstrom": {"Si80": 2.422, "Ge91": 2.469, "Ge75": 2.475}, "bond_angles_degrees": [91.6, 100.4, 100.6], "iao_charge": -0.24, "iao_charge_in_the_clean_stack": -0.03}], "distances_across_the_defect_angstrom": {"Si104–Ge103": 3.49, "Si104–Ge88": 3.68, "Si104–Si87": 3.79, "Si87–Ge88": 3.8, "Ge103–Ge88": 3.9, "Si87–Ge103": 4.21}, "new_bonds_angstrom": {"Si87–H209": 1.48, "Si104–H210": 1.48}, "largest_move_of_a_host_atom_angstrom": {"beyond": 0.18}, "hirshfeld_spins": {"Ge103": 0.48, "Si104": 0.08}, "hyperfine_couplings_MHz": [{"atom": "Ge103", "isotope": "Ge-73", "isotropic": -166.3, "principal_values": [-220.4, -139.8, -138.9]}, {"atom": "Si104", "isotope": "Si-29", "isotropic": -94.8, "principal_values": [-119.3, -83.3, -81.9]}, {"atom": "Si125", "isotope": "Si-29", "isotropic": -35.1, "principal_values": [-42.4, -32.2, -30.7]}, {"atom": "Si98", "isotope": "Si-29", "isotropic": -29.4, "principal_values": [-39.8, -24.6, -23.8]}], "localised_orbitals": [{"eV": -0.17, "spin": "up", "filling": 1.0, "share_on_the_near_atoms": 0.58, "largest_shares": {"Ge103": 0.24, "H210": 0.09, "Ge95": 0.06, "Si98": 0.05}}, {"eV": -0.01, "spin": "down", "filling": 1.0, "share_on_the_near_atoms": 0.45, "largest_shares": {"Ge88": 0.21, "Ge91": 0.08, "Si81": 0.05, "H209": 0.04}}, {"eV": 0.05, "spin": "up", "filling": 1.0, "share_on_the_near_atoms": 0.53, "largest_shares": {"Ge88": 0.17, "Ge103": 0.1, "Ge91": 0.06, "Si81": 0.04}}, {"eV": 1.29, "spin": "down", "filling": 0.0, "share_on_the_near_atoms": 0.65, "largest_shares": {"Ge103": 0.32, "H210": 0.1, "Ge95": 0.06}}], "included_correction_for_periodic_images_eV": 0.02}, {"charge": "−2", "net_spin_moment_mu_B": 0, "atoms": [{"atom": "H209", "bonds_angstrom": {"Si87": 1.482}, "iao_charge": -0.07}, {"atom": "H210", "bonds_angstrom": {"Si104": 1.454}}, {"atom": "Si104", "bonds_angstrom": {"H210": 1.454, "O196": 1.637, "O144": 1.651, "Si89": 2.331}, "bond_angles_degrees": [99.3, 108.3, 108.6, 108.6, 112.9, 118.6], "iao_charge": 1.09}, {"atom": "Si87", "bonds_angstrom": {"H209": 1.482, "Si78": 2.339, "Ge79": 2.346, "Ge93": 2.393}, "bond_angles_degrees": [96.4, 106.6, 108.0, 111.6, 116.0, 116.3], "iao_charge": 0.13, "iao_charge_in_the_clean_stack": 0.04}, {"atom": "Ge103", "bonds_angstrom": {"Si105": 2.373, "Si125": 2.431, "Ge95": 2.547}, "bond_angles_degrees": [96.2, 101.6, 108.8], "iao_charge": -0.45, "iao_charge_in_the_clean_stack": -0.24}, {"atom": "Ge88", "bonds_angstrom": {"Si80": 2.424, "Ge91": 2.472, "Ge75": 2.473}, "bond_angles_degrees": [92.5, 99.4, 100.2], "iao_charge": -0.2, "iao_charge_in_the_clean_stack": -0.03}], "distances_across_the_defect_angstrom": {"Si104–Ge103": 3.32, "Ge103–Ge88": 3.65, "Si104–Ge88": 3.73, "Si87–Ge88": 3.77, "Si104–Si87": 3.85, "Si87–Ge103": 3.96}, "new_bonds_angstrom": {"Si87–H209": 1.48, "Si104–H210": 1.45}, "localised_orbitals": [{"eV": 0.18, "spin": "both", "filling": 1.0, "share_on_the_near_atoms": 0.52, "largest_shares": {"Ge88": 0.15, "Ge103": 0.11, "Ge91": 0.07, "Ge95": 0.05}}, {"spin": "both", "filling": 1.0, "share_on_the_near_atoms": 0.57, "largest_shares": {"Ge103": 0.25, "Ge88": 0.09, "Si105": 0.06, "H210": 0.05}}], "included_correction_for_periodic_images_eV": 0.1}], "hydrogen's_vibrations_in_r²SCAN": {"charge": "0", "stretches_with_only_that_bond's_atoms_moving_per_cm": [{"bond": "Si87–H209", "length_angstrom": 1.482, "with_H": {"harmonic": 2209, "anharmonic_fundamental": 2130}, "with_D": {"harmonic": 1589, "anharmonic_fundamental": 1549}}, {"bond": "Ge88–H210", "length_angstrom": 1.524, "with_H": {"harmonic": 2121, "anharmonic_fundamental": 2046}, "with_D": {"harmonic": 1511, "anharmonic_fundamental": 1473}}], "harmonic_modes_of_its_H_with_all_other_atoms_held_per_cm": [506, 552, 578, 643, 2108, 2178], "their_zero_point_energy_eV": {"H": 0.407, "D": 0.288}}, "higher_forms_with_the_passivant": {"charge 0": {"r²SCAN": [{"eV_higher": 0.51, "net_spin_moment_mu_B": 0, "new_bonds_angstrom": {"Si87–Si104": 2.6, "Ge88–H210": 1.53, "Si89–H209": 1.51, "Ge103–Si104": 2.44}, "broken_bonds_angstrom": {"Si89–Si104": 3.33}}, {"eV_higher": 0.82, "net_spin_moment_mu_B": 0, "new_bonds_angstrom": {"Si87–Si104": 2.63, "Ge88–H210": 1.53, "Ge103–H209": 1.56}}, {"net_spin_moment_mu_B": 0, "new_bonds_angstrom": {"Si87–H209": 1.49, "Ge103–H210": 1.75, "Si104–H210": 1.67}}, {"eV_higher": 1.33, "net_spin_moment_mu_B": 0, "new_bonds_angstrom": {"Si80–H210": 1.58, "Si87–H209": 1.49, "Ge88–H210": 1.69, "Ge103–Si104": 2.58}, "broken_bonds_angstrom": {"Si80–Ge88": 3.19}}]}, "charge −1": {"HSE06": [{"eV_higher": 0.1, "net_spin_moment_mu_B": 1, "new_bonds_angstrom": {"Si87–H209": 1.49, "Ge103–Si104": 2.48, "Si104–H210": 1.59}, "broken_bonds_angstrom": {"Si89–Si104": 3.22}}], "r²SCAN": [{"eV_higher": 0.08, "net_spin_moment_mu_B": 1, "new_bonds_angstrom": {"Si87–H209": 1.49, "Si89–H210": 1.77, "Ge103–Si104": 2.48, "Si104–H210": 1.62}, "broken_bonds_angstrom": {"Si89–Si104": 3.21}}, {"net_spin_moment_mu_B": 1, "new_bonds_angstrom": {"Ge103–H209": 1.51, "Si104–H210": 1.47}}, {"eV_higher": 0.47, "net_spin_moment_mu_B": 1, "new_bonds_angstrom": {"Ge88–H210": 1.52, "Si104–H209": 1.5}}, {"eV_higher": 0.97, "net_spin_moment_mu_B": 1, "new_bonds_angstrom": {"Si80–H210": 1.59, "Si87–H209": 1.49, "Ge88–H210": 1.75, "Ge103–Si104": 2.58}, "broken_bonds_angstrom": {"Si80–Ge88": 3.33}}]}, "charge −2": {"HSE06": [{"eV_higher": 0.35, "net_spin_moment_mu_B": 0, "new_bonds_angstrom": {"Si87–H209": 1.49, "Ge103–Si104": 2.47, "Si104–H210": 1.56}, "broken_bonds_angstrom": {"Si89–Si104": 3.23}}], "r²SCAN": [{"eV_higher": 0.15, "net_spin_moment_mu_B": 0, "new_bonds_angstrom": {"Si87–H209": 1.5, "Si89–H210": 1.75, "Ge103–Si104": 2.49, "Si104–H210": 1.63}, "broken_bonds_angstrom": {"Si89–Si104": 3.2}}, {"eV_higher": 0.47, "net_spin_moment_mu_B": 0, "new_bonds_angstrom": {"Ge88–H210": 1.52, "Si104–H209": 1.47}}]}}, "charges_tried_and_not_held_with_the_passivant": {"r²SCAN": {"+2": "a hole lay in the stack's own filled states, wholly or in part"}}, "run_times": ["r²SCAN relaxation in our DFT code, 27 runs (208 to 209 atoms): 57 to 753 s each on 16 vCPUs (AMD EPYC, AMD EPYC 9755, Intel Xeon).", "search of the defect's forms with the learned potential PET-MAD, 6 runs (207 to 209 atoms): 194 to 310 s each on 16 vCPUs (AMD EPYC, Intel Xeon).", "r²SCAN single point with a search for lower states in our DFT code, 4 runs (208 to 209 atoms): 113 to 232 s each on 16 vCPUs (AMD EPYC, AMD EPYC 9755, AMD EPYC 9R45).", "r²SCAN rough single points on the proposed forms in our DFT code, 18 runs (207 to 209 atoms): 68 to 283 s each on 16 vCPUs (AMD EPYC, AMD EPYC 9755, AMD EPYC 9R45, Intel Xeon, Intel Xeon 6975P-C, Intel Xeon Platinum 8488C).", "r²SCAN relaxation in our DFT code, 77 runs (207 to 209 atoms): 10 to 38 s each on one H100.", "relaxations with a learned potential, and not DFT, 18 runs (207 to 209 atoms): 3 to 13 s each on one shared H100.", "r²SCAN single point with a search for lower states in our DFT code, 7 runs (207 to 209 atoms): 12 to 14 s each on one H100.", "HSE06 relaxation in our DFT code, 5 runs (208 to 209 atoms): 292 to 1,694 s each on 16 vCPUs (AMD EPYC, AMD EPYC 9755, Intel Xeon).", "HSE06 single point with a search for lower states in our DFT code (208 atoms): 31 s on one H200.", "HSE06 relaxation in our DFT code, 9 runs (207 to 209 atoms): 15 to 27 s each on one H100.", "HSE06 single point with a search for lower states in our DFT code, 6 runs (207 to 209 atoms): 33 to 42 s each on one H100.", "HISS single point with a search for lower states in our DFT code, 7 runs (207 to 209 atoms): 47 to 64 s each on one H100.", "TASK single point with a search for lower states in our DFT code, 6 runs (207 to 209 atoms): 11 to 15 s each on one H100.", "TASK single point with a search for lower states in our DFT code (208 atoms): 99 s on 16 vCPUs (AMD EPYC).", "r²SCAN displacements of hydrogen in our DFT code (209 atoms): 973 s on 16 vCPUs (Intel Xeon 6975P-C).", "HSE06 single point with a search for lower states in our DFT code, 3 runs (209 atoms): 529 to 1,059 s each on 32 vCPUs (AMD EPYC, Intel Xeon)."]}